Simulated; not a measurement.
{"formula": "Ag2MgO4", "space_group": "I4_1/a", "property": "large polarons", "method": {"name": "r²SCAN, by Fröhlich's model and Feynman's solution of it, from the band masses, the Born charges and the vibrations at Γ", "program": "dft", "known_error": "In our tests on six simple semiconductors and halides, the electrons' coupling lay within 20% of the value that follows from measurements in five (listed by Devreese, arXiv:cond-mat/0004497) and was half of it in CuCl (whose measured phonon we took from memory), and holes, edges of d or f bands and compounds of Pb, Bi or Po weren't tested."}, "notes": ["The remaining notes are on the crystal's structure and ground state.", "In our tests on oxides and fluorides of Cu or Ag that is beyond divalent, the gap in r²SCAN was typically 45 to 65% narrower than HSE06's, which may itself be too wide."], "values": {"electron_frohlich_coupling": null, "electron_polaron_binding_meV": null, "electron_polaron_mass_m_e": null, "hole_frohlich_coupling": null, "hole_polaron_binding_meV": null, "hole_polaron_mass_m_e": null, "mean_longitudinal_polar_phonon_meV": null}, "structure": {"origin_choice": 2, "cell": {"a": 5.626, "c": 10.077}, "sites": [["Ag", "8c", 0, 0, 0], ["Mg", "4b", 0, 0.25, 0.625], ["O", "16f", 0.1757, 0.0654, 0.8303]], "relaxed_in": "r²SCAN", "starting_structure": "a calculated one from the Alexandria database"}, "ground_state": {"method": "r²SCAN", "program": "dft", "energy_above_hull_meV_per_atom": 88, "magnetic_order": "none"}, "notes_on_the_results": {"notes": ["A vibration at Γ is imaginary, at 61i cm⁻¹, so the crystal would distort. That vibration's kinetic energy is 90% Mg. The model can't be solved with that vibration. ε∞, which doesn't depend on the vibrations, is 8.56."]}, "run_times": {"this_property": ["r²SCAN DFPT Γ-point phonons, permittivity and Born charges with their ground state (14 atoms, 128 k-points, further k-points of its own for the field's response): 36 s on 16 vCPUs (AMD EPYC).", "r²SCAN single point with band energies, 4 runs (14 atoms, 4×4×4 k-mesh): from 8 s (bands at 10 k-points) to 13 s (bands at 49 k-points) on 4 vCPUs (AMD EPYC), summing to 38 s.", "Together these used 12 vCPU-minutes."]}}